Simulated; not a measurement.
{"formula": "Mg2GaBi", "space_group": "P4/mmm", "property": "Bader charges", "method": {"name": "r²SCAN, with Bader's analysis of the density", "program": "our DFT code", "known_error": "In our tests on over 100 crystals, our DFT code's and VASP's mean charges of an element differed by 0.01 e in the median, and by about 0.3 e at most, in perchlorates, where our DFT code's match a calculation with all the electrons."}, "notes": ["A Bader charge is not an oxidation state: in a salt it's usually smaller, and in an alloy it also counts how the atoms share the space.", "Our own script averages the atoms' charges, and gives any maximum of the density on a bond between two like atoms of a non-metal or metalloid to those atoms.", "Electrons between the atoms, as in an electride, count as an atom's unless the density has a maximum there.", "The values leave out spin–orbit coupling."], "values": {"mean_charges_e": {"Mg": 1.45, "Ga": -1.11, "Bi": -1.79}, "mean_basin_volumes_Å3": {"Mg": 8.2, "Ga": 31.9, "Bi": 43.5}}, "structure": {"cell": {"a": 4.705, "c": 4.147}, "sites": [["Mg", "2e", 0, 0.5, 0.5], ["Ga", "1a", 0, 0, 0], ["Bi", "1c", 0.5, 0.5, 0]], "relaxed_in": "r²SCAN", "starting_structure": "a calculated one from the Alexandria database"}, "ground_state": {"method": "r²SCAN", "program": "our DFT code", "energy_above_hull_meV_per_atom": 181, "magnetic_order": "none"}, "run_times": {"this_property": ["Our DFT code, r²SCAN single point with Bader charges (4 atoms, 2,156 k-points): 18 s on 4 vCPUs (AMD EPYC)."]}}